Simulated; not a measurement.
{"formula": "Rb2Cu3CrF12", "space_group": "C2/m", "property": "band gap", "method": {"name": "HSE06, without phonons or spin–orbit coupling", "program": "dft", "known_error": "In our tests HSE06 and r²SCAN disagreed on which magnets are half-metals, as on Co₂MnSi and Co₂FeSi, and we have no test of one spin's gap against measurement."}, "notes": ["HSE06 exaggerates a metal's splitting of the spins, and can make a half-metal of one that really has no such gap, or no moments.", "The calculation keeps the crystal's symmetry, so it could miss a gap that needs orbitals or charges to order, or atoms to pair.", "The remaining notes are on the crystal's structure and ground state.", "r²SCAN+U can choose the wrong magnetic order, or give one to a crystal that really has none."], "caution": "The crystal's structure or ground state is in some doubt; see the notes after the results.", "values": {"band_gap_eV": 0.0, "gap_of_one_spin_eV": 4.88, "sizes_of_the_largest_moments_within_atomic_spheres_μB": {"Cr": 2.38, "Cu": 1.08, "F": 0.14}}, "structure": {"cell": {"a": 12.094, "b": 7.209, "c": 7.381, "beta": 124.91}, "sites": [["Rb", "4i", 0.3812, 0, 0.6448], ["Cu", "2a", 0, 0, 0], ["Cu", "4e", 0.25, 0.25, 0], ["Cr", "2c", 0, 0, 0.5], ["F", "4i", 0.0898, 0, 0.3591], ["F", "4i", 0.3238, 0, 0.0615], ["F", "8j", 0.1185, 0.1956, 0.6838], ["F", "8j", 0.1267, 0.192, 0.0706]], "relaxed_in": "r²SCAN+U (U = 1 eV on Cr)", "starting_structure": "a calculated one from the Alexandria database"}, "ground_state": {"method": "r²SCAN+U", "program": "dft", "energy_above_hull_meV_per_atom": 6, "band_gap_eV": 0.0, "magnetic_order": "ferrimagnetic"}, "notes_on_the_results": {"notes": ["The bands touch, cross or nearly do, so any gap is under 0.05 eV.", "The band edges aren't followed once the gap has closed, so how far the bands overlap or have crossed is unknown.", "It is a half-metal in HSE06: the minority spin has a gap of 4.88 eV, with the Fermi level about 1.2 eV above the gap's lower edge.", "In r²SCAN+U it is a half-metal too.", "The remaining notes are on the crystal's structure and ground state.", "The crystal's relaxation began in space group R-3m with 18 atoms in the primitive cell, and didn't keep that symmetry.", "The crystal comes out as a metal with its U, which suits insulators: a U favours moments, and an order of charges or orbitals that would open a gap can be missed."]}, "run_times": {"this_property": ["HSE06 single point with band energies, 2 runs (18 atoms, 60 k-points, bands at 10 k-points, spin-polarised): 2.1 to 3.5 min each on 16 vCPUs (Intel Xeon).", "PBEsol+U single point, 2 runs (18 atoms, 2×2×2 k-mesh, spin-polarised): 11 to 17 s each on 4 vCPUs (Intel Xeon).", "PBEsol+U search for the lowest filling of the orbitals (18 atoms, 2×2×2 k-mesh, spin-polarised, light settings): 82 s on 4 vCPUs (Intel Xeon).", "Together these used 97 vCPU-minutes."]}}